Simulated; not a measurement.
{"formula": "HgCdS2", "space_group": "Pna2_1", "property": "point defect", "of": {"defect": "Li on Hg's site"}, "method": {"name": "DD-RSH-CAM supercell at one k-point, with the atoms held where r²SCAN+rVV10 left them after a search in PBEsol, and corrected for its size", "program": "VASP 6.6.1, with our DFT code for the band gap and the permittivities, and pydefect 0.10.1 for the correction", "known_error": "Four deep acceptors' levels were 0.4 to 1.2 eV deeper than measured."}, "notes": ["Charges from +1 to −1 were calculated, in a supercell of 48 atoms whose images lie 9.9 Å apart. There, at one mean-value k-point, away from Γ, VASP relaxed ten defect structures with PBEsol, and then, with r²SCAN+rVV10, the best at each charge that the defect held. A relaxation stops, often at its first step in the second functional, once it is predicted to gain under 4 meV more in the first or 8 meV in the second, and that gain is counted. One that runs out of steps may have up to 50 meV left. The size correction (after Kumagai and Oba) uses a static permittivity of 12.5 to 13.8 by axis.", "This Li has no valence electron left to give once the defect's charge is −1, so at +1 the further holes are on the host's atoms. Only the nearest neighbours are listed, so longer bonds may be left out.", "The remaining notes are on the crystal's structure and ground state.", "Without spin–orbit coupling, a narrow gap in r²SCAN+rVV10 of a compound of Sb, Te, Hg or Tl can be too wide as well as too narrow."], "values": {"host_band_gap_eV": 1.69, "stable_charges": [1, -1], "transition_levels": [{"charges": "+1/-1", "above_valence_band_eV": 0.53, "below_conduction_band_eV": 1.17}]}, "structure": {"cell": {"a": 7.2, "b": 8.304, "c": 6.777}, "sites": [["Hg", "4a", 0.0834, 0.1245, 0], ["Cd", "4a", 0.0838, 0.6245, 0.0002], ["S", "4a", 0.0821, 0.6237, 0.6261], ["S", "4a", 0.0844, 0.1269, 0.6224]], "relaxed_in": "r²SCAN+rVV10", "starting_structure": "a calculated one from the Alexandria database"}, "ground_state": {"method": "r²SCAN+rVV10", "program": "our DFT code", "energy_above_hull_meV_per_atom": 25, "magnetic_order": "none"}, "notes_on_the_results": {"notes": ["VASP then ran DD-RSH-CAM on two of the defect's structures and on the perfect cell, with the atoms held. Those are the states that were stable in r²SCAN or might become so, and the hybrid hasn't tested any other charge. The valence-band top is the perfect cell's highest level, moved by r²SCAN's step from its k-point to the true top, and the gap of 1.7 eV is DD-RSH-CAM's by our DFT code. These values leave out spin–orbit coupling, which narrows the ground state's gap by 0.03 eV. DD-RSH-CAM's share of exact exchange falls from 100% at short range to 14% at long range, which is the inverse of the crystal's electronic permittivity, and is half way between at 0.4 Å.", "As the Fermi level rises through the gap, the defect's charge goes from +1 to −1. (+1/−1) lies 0.53 eV above the valence-band top and 1.17 eV below the conduction-band bottom. It takes more than one electron at once (negative U), and there the charge 0 lies 0.48 eV higher by a hydrogen-like estimate.", "Counting from the valence-band top, the study from r²SCAN+rVV10's energies, in HSE06's gap of 1.3 eV, has (+1/−1) at 0.13 eV. That puts (+1/−1) 1.19 eV below HSE06's conduction-band bottom.", "At a charge of −1, it has 4 S at 2.44 Å, where Hg had 4 S at 2.55 Å. At a charge of +1, it has 4 S at 2.31 to 2.42 Å, where Hg had 4 S at 2.55 Å, and lies 0.4 Å off the site, and 2 S atoms have moved 1.0 to 1.1 Å off their sites, and two S have formed a bond of 2.11 Å."]}, "run_times": {"this_property": ["Our DFT code, r²SCAN DFPT permittivity and Born charges with their ground state (16 atoms, 96 k-points, further k-points of its own for the field's response): 2.8 min on 16 vCPUs (AMD EPYC).", "Our DFT code, RPA@r²SCAN dielectric matrix at one q-point with its ground state (16 atoms, 2 k-points, 1,690 empty bands, 150 eV screening cutoff): 1.8 min on 16 vCPUs (Intel Xeon).", "Our DFT code, DD-RSH-CAM single point (16 atoms, 54 k-points): 2.3 min on 32 vCPUs (Intel Xeon).", "Our DFT code, r²SCAN single point, 2 runs (16 atoms): 27 s (36 k-points) and 38 s (96 k-points) on 4 vCPUs (AMD EPYC).", "Our DFT code, r²SCAN single point with band energies (16 atoms, 72 k-points, bands at 93 k-points): 34 s on 16 vCPUs (AMD EPYC).", "Our DFT code, r²SCAN single point with band energies (16 atoms, 72 k-points, bands at 4 k-points): 43 s on 4 vCPUs (AMD EPYC).", "Our DFT code, HSE06 single point (16 atoms, 54 k-points): 2.0 min on 32 vCPUs (AMD EPYC).", "Our DFT code, r²SCAN single point with band energies (16 atoms, 54 k-points, bands at 4 k-points): 18 s on 4 vCPUs (AMD EPYC).", "Our DFT code, r²SCAN DFPT Γ-point phonons, permittivity and Born charges with their ground state (16 atoms, 96 k-points, further k-points of its own for the field's response): 5.4 min on 16 vCPUs (AMD EPYC).", "pydefect, finite-size charge corrections, 14 runs: 2 to 3 s each on 4 vCPUs (AMD EPYC), summing to 33 s.", "Its runs, timed or not, include those on the perfect crystal, and the semilocal search for the defect's structures."]}}